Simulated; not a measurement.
{"formula": "RbTbO2", "space_group": "R-3m", "property": "orbital make-up of the electronic states", "method": {"name": "r²SCAN, with Löwdin's projections of the states", "program": "our DFT code", "known_error": "In our tests on 61 crystals, our DFT code and VASP agreed within 0.05 eV on a centre and 1 point on a share nine times in ten, but another choice of orbitals often changes a share by 10 to 60% of itself, and typically moves a centre by 0.1 eV, or by 0.3 for an early metal's d and 0.7 for a metal's p."}, "notes": ["Our DFT code projects the states on free atoms' orbitals, made orthogonal by Löwdin's method, and our own script averages over energy, so counts and shares are approximate.", "A shell's centre is the mean energy of the middle 80% of its filled states, over all its element's atoms, and its marks are the means around their 10% and 90% points. Its count includes its share of the bonds, so a formally empty shell has one too.", "What a shell has below the lowest energy that is counted, as in the 2s bands of N, O and F, is left out, so its count can be short.", "Energies are from the valence-band top, and states are counted down to −12 eV, or −17 for Rb 4p. A shell may have gaps between its marks, so its centre is a mean and needn't be a level. Weight in a distant band can pull a mark far out, and the centre too.", "The shares of the highest filled and the lowest empty state are means over any states that are degenerate with them. Those within 0.3 eV can differ, since a flatter band nearby can outweigh that state.", "The d shell of Tb is wide enough to take in part of the neighbours' states, so its weight in the filled states can be too high.", "These states are calculated without spin–orbit coupling, which would split Rb 4p.", "The remaining notes are on the crystal's structure and ground state.", "Tb is calculated as trivalent, with its 4f electrons held in the core, so their moment and levels are left out. Its PAW file is pslibrary's, regenerated with an added f projector that was set by agreement with VASP.", "Tb's filled 4f level can really lie above the anions' bands, and narrow the gap greatly.", "The gap in r²SCAN is usually too narrow, unless a real 4f level lies inside it."], "caution": "Some of these results are doubtful; see the notes after them.", "structure": {"cell": {"a": 3.502, "c": 19.548}, "sites": [["Rb", "3a", 0, 0, 0], ["Tb", "3b", 0, 0, 0.5], ["O", "6c", 0, 0, 0.2256]], "relaxed_in": "r²SCAN", "starting_structure": "a calculated one, made by putting other elements into a structure from the Materials Project or the Crystallography Open Database and relaxing it with the learned potential PET-OMat"}, "values": {"filled_shells": {"Rb 4p": {"electrons_per_atom": 5.9, "centre_eV": -9.97, "lower_mark_eV": -10.7, "upper_mark_eV": -9.6}, "Tb 5d": {"electrons_per_atom": 1.3, "centre_eV": -1.57, "lower_mark_eV": -2.3, "upper_mark_eV": -0.7}, "O 2p": {"electrons_per_atom": 5.1, "centre_eV": -1.02, "lower_mark_eV": -2.0, "upper_mark_eV": -0.2}}, "shares_within_0.3_eV_of_the_valence_band_top_percent": {"O 2p": 95, "Tb 5d": 1, "the rest": 4}, "shares_within_0.3_eV_of_the_conduction_band_bottom_percent": {"Tb 5d": 50, "O 2p": 5, "the rest": 44}, "shares_of_the_highest_filled_state_percent": {"O 2p": 98, "the rest": 2}, "shares_of_the_lowest_empty_state_percent": {"Tb 5d": 51, "O 2p": 4, "the rest": 45}}, "ground_state": {"method": "r²SCAN", "program": "our DFT code", "energy_above_hull_meV_per_atom": 0, "magnetic_order_without_4f_moments": "none"}, "notes_on_the_results": {"notes": ["The highest energy at which Rb 4p holds most of the states is −9.34 eV, and the next band begins 6.65 eV above that.", "The rest of the states lies in shells that aren't named, such as most elements' outer s, or in no orbital, as between the atoms. At the conduction-band bottom it is so large that the named shells are a poor description. Most metals' empty p shells aren't projected on, so their neighbours' counts and shares take in part of that weight."]}, "run_times": {"this_property": ["Our DFT code, r²SCAN single point with density of states (4 atoms, 9×9×9 k-mesh, 19×19×19 k-mesh for the density of states): 27 s on 4 vCPUs (Intel Xeon)."]}}